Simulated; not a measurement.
{"series": "decomposition of an adsorbed fragment, as the strain changes (reaction: SiH₂Cl* → SiH₂* + Cl*; crystal: Ge; face: (001)-2×1; cover of the other sites: none; other atom's group: Cl; at the two atoms of one dimer (Ge–SiH₂Cl and Ge–Cl))", "what_changes": "the strain", "about": "These values are gathered from the members' own records, and the series may have further members that aren't given here. A pair of members is compared in the methods that have both. The methods disagree on it if two put it in opposite orders, each by more than any stated margin, and it's otherwise too close to tell if one is within that margin. Signs are counted likewise. A percentage is null where the mean size is within the margin. Agreement between methods doesn't show that they're right.", "quantities": [{"quantity": "the barrier from the lowest earlier minimum on the surface to the saddle, in eV", "methods_and_checks": ["Plane-wave PAW DFT on slabs in the DFT code, with no zero-point terms. A learned potential proposed the structures, r²SCAN+rVV10 converged them, and any other method is a single point on those. This sort of step missed our check against measurements. Against a barrier that we estimated from the measured lifetime of SiH₃ on Si(001) and an assumed prefactor, with zero-point terms added and the lowest of our mechanisms, r²SCAN+rVV10 was 0.34 eV too low (36% of its size). On the same structures the error was 0.34 eV (37%) in HSE06-D3(BJ), 0.53 eV (56%) in rev-vdW-DF2, 0.40 eV (43%) in RPBE. RPBE has no dispersion term, so can put a state that dispersion binds, as it does a large adsorbed molecule, far too high. The methods' agreement is therefore also counted without it."], "members": [{"member": "strained by −3.0% in its plane", "note": "Its own record lists a doubt.", "r²SCAN+rVV10": 1.2, "HSE06-D3(BJ)": 1.38, "rev-vdW-DF2": 1.0, "RPBE": 1.29}, {"member": "strained by −1.5% in its plane", "note": "Its own record lists a doubt.", "r²SCAN+rVV10": 1.17, "HSE06-D3(BJ)": 1.22, "rev-vdW-DF2": 1.01, "RPBE": 1.23}, {"member": "none", "note": "Its own record lists a doubt.", "r²SCAN+rVV10": 1.39, "HSE06-D3(BJ)": 1.57, "rev-vdW-DF2": 1.18, "RPBE": 1.45}, {"member": "strained by +1.5% in its plane", "note": "Its own record lists a doubt. ", "r²SCAN+rVV10": 1.12, "HSE06-D3(BJ)": 1.18, "rev-vdW-DF2": 0.99, "RPBE": 1.2}], "agreement": {"margin": 0.03, "all methods but RPBE": {"on_each_member's_sign": {"agree": 4, "disagree": 0}, "on_each_pair's_order": {"agree": 3, "disagree": 0, "too_close_to_tell": 3}}, "all methods": {"on_each_member's_sign": {"agree": 4, "disagree": 0}, "on_each_pair's_order": {"agree": 3, "disagree": 0, "too_close_to_tell": 3}}, "HSE06-D3(BJ) against r²SCAN+rVV10": {"on_each_member's_sign": {"agree": 4, "disagree": 0}, "on_each_pair's_order": {"agree": 5, "disagree": 0, "too_close_to_tell": 1}, "mean_difference": 0.117, "mean_absolute_difference_as_percent_of_the_mean_size": 9.6, "mean_absolute_difference_in_changes_between_members_as_percent_of_their_mean_size": 60.7}, "rev-vdW-DF2 against r²SCAN+rVV10": {"on_each_member's_sign": {"agree": 4, "disagree": 0}, "on_each_pair's_order": {"agree": 3, "disagree": 0, "too_close_to_tell": 3}, "mean_difference": -0.175, "mean_absolute_difference_as_percent_of_the_mean_size": 14.3, "mean_absolute_difference_in_changes_between_members_as_percent_of_their_mean_size": 33.3}, "RPBE against r²SCAN+rVV10": {"on_each_member's_sign": {"agree": 4, "disagree": 0}, "on_each_pair's_order": {"agree": 4, "disagree": 0, "too_close_to_tell": 2}, "mean_difference": 0.0725, "mean_absolute_difference_as_percent_of_the_mean_size": 5.9, "mean_absolute_difference_in_changes_between_members_as_percent_of_their_mean_size": 13.1}}}, {"quantity": "the largest rise on the whole way from the reactants to the products, any desorption included, in eV", "methods_and_checks": ["Plane-wave PAW DFT on slabs in the DFT code, with no zero-point terms. A learned potential proposed the structures, r²SCAN+rVV10 converged them, and any other method is a single point on those. This sort of step missed our check against measurements. Against a barrier that we estimated from the measured lifetime of SiH₃ on Si(001) and an assumed prefactor, with zero-point terms added and the lowest of our mechanisms, r²SCAN+rVV10 was 0.34 eV too low (36% of its size). On the same structures the error was 0.34 eV (37%) in HSE06-D3(BJ), 0.53 eV (56%) in rev-vdW-DF2, 0.40 eV (43%) in RPBE. RPBE has no dispersion term, so can put a state that dispersion binds, as it does a large adsorbed molecule, far too high. The methods' agreement is therefore also counted without it."], "members": [{"member": "strained by −3.0% in its plane", "note": "Its own record lists a doubt.", "r²SCAN+rVV10": 1.2, "HSE06-D3(BJ)": 1.38, "rev-vdW-DF2": 1.0, "RPBE": 1.29}, {"member": "strained by −1.5% in its plane", "note": "Its own record lists a doubt.", "r²SCAN+rVV10": 1.17, "HSE06-D3(BJ)": 1.22, "rev-vdW-DF2": 1.01, "RPBE": 1.23}, {"member": "none", "note": "Its own record lists a doubt.", "r²SCAN+rVV10": 1.39, "HSE06-D3(BJ)": 1.57, "rev-vdW-DF2": 1.18, "RPBE": 1.45}, {"member": "strained by +1.5% in its plane", "note": "Its own record lists a doubt. ", "r²SCAN+rVV10": 1.12, "HSE06-D3(BJ)": 1.18, "rev-vdW-DF2": 0.99, "RPBE": 1.2}], "agreement": {"margin": 0.03, "all methods but RPBE": {"on_each_member's_sign": {"agree": 4, "disagree": 0}, "on_each_pair's_order": {"agree": 3, "disagree": 0, "too_close_to_tell": 3}}, "all methods": {"on_each_member's_sign": {"agree": 4, "disagree": 0}, "on_each_pair's_order": {"agree": 3, "disagree": 0, "too_close_to_tell": 3}}, "HSE06-D3(BJ) against r²SCAN+rVV10": {"on_each_member's_sign": {"agree": 4, "disagree": 0}, "on_each_pair's_order": {"agree": 5, "disagree": 0, "too_close_to_tell": 1}, "mean_difference": 0.117, "mean_absolute_difference_as_percent_of_the_mean_size": 9.6, "mean_absolute_difference_in_changes_between_members_as_percent_of_their_mean_size": 60.7}, "rev-vdW-DF2 against r²SCAN+rVV10": {"on_each_member's_sign": {"agree": 4, "disagree": 0}, "on_each_pair's_order": {"agree": 3, "disagree": 0, "too_close_to_tell": 3}, "mean_difference": -0.175, "mean_absolute_difference_as_percent_of_the_mean_size": 14.3, "mean_absolute_difference_in_changes_between_members_as_percent_of_their_mean_size": 33.3}, "RPBE against r²SCAN+rVV10": {"on_each_member's_sign": {"agree": 4, "disagree": 0}, "on_each_pair's_order": {"agree": 4, "disagree": 0, "too_close_to_tell": 2}, "mean_difference": 0.0725, "mean_absolute_difference_as_percent_of_the_mean_size": 5.9, "mean_absolute_difference_in_changes_between_members_as_percent_of_their_mean_size": 13.1}}}, {"quantity": "the reaction energy, in eV", "methods_and_checks": ["Plane-wave PAW DFT on slabs in the DFT code, with no zero-point terms. A learned potential proposed the structures, r²SCAN+rVV10 converged them, and any other method is a single point on those. This sort of step missed our check against measurements. Against a barrier that we estimated from the measured lifetime of SiH₃ on Si(001) and an assumed prefactor, with zero-point terms added and the lowest of our mechanisms, r²SCAN+rVV10 was 0.34 eV too low (36% of its size). On the same structures the error was 0.34 eV (37%) in HSE06-D3(BJ), 0.53 eV (56%) in rev-vdW-DF2, 0.40 eV (43%) in RPBE. RPBE has no dispersion term, so can put a state that dispersion binds, as it does a large adsorbed molecule, far too high. The methods' agreement is therefore also counted without it."], "members": [{"member": "strained by −3.0% in its plane", "note": "Its own record lists a doubt.", "r²SCAN+rVV10": -0.05, "HSE06-D3(BJ)": -0.01, "rev-vdW-DF2": 0.08, "RPBE": 0.09}, {"member": "strained by −1.5% in its plane", "note": "Its own record lists a doubt.", "r²SCAN+rVV10": -0.02, "HSE06-D3(BJ)": 0.03, "rev-vdW-DF2": 0.11, "RPBE": 0.12}, {"member": "none", "note": "Its own record lists a doubt.", "r²SCAN+rVV10": 0.02, "HSE06-D3(BJ)": 0.08, "rev-vdW-DF2": 0.14, "RPBE": 0.15}, {"member": "strained by +1.5% in its plane", "note": "Its own record lists a doubt.", "r²SCAN+rVV10": 0.05, "HSE06-D3(BJ)": 0.12, "rev-vdW-DF2": 0.16, "RPBE": 0.18}], "agreement": {"margin": 0.03, "all methods but RPBE": {"on_each_member's_sign": {"agree": 1, "disagree": 1, "too_close_to_tell": 2}, "on_each_pair's_order": {"agree": 3, "disagree": 0, "too_close_to_tell": 3}}, "all methods": {"on_each_member's_sign": {"agree": 1, "disagree": 1, "too_close_to_tell": 2}, "on_each_pair's_order": {"agree": 3, "disagree": 0, "too_close_to_tell": 3}}, "HSE06-D3(BJ) against r²SCAN+rVV10": {"on_each_member's_sign": {"agree": 1, "disagree": 0, "too_close_to_tell": 3}, "on_each_pair's_order": {"agree": 4, "disagree": 0, "too_close_to_tell": 2}, "mean_difference": 0.055, "mean_absolute_difference_as_percent_of_the_mean_size": 157.1, "mean_absolute_difference_in_changes_between_members_as_percent_of_their_mean_size": 29.4}, "rev-vdW-DF2 against r²SCAN+rVV10": {"on_each_member's_sign": {"agree": 1, "disagree": 1, "too_close_to_tell": 2}, "on_each_pair's_order": {"agree": 3, "disagree": 0, "too_close_to_tell": 3}, "mean_difference": 0.122, "mean_absolute_difference_as_percent_of_the_mean_size": 350.0, "mean_absolute_difference_in_changes_between_members_as_percent_of_their_mean_size": 20.6}, "RPBE against r²SCAN+rVV10": {"on_each_member's_sign": {"agree": 1, "disagree": 1, "too_close_to_tell": 2}, "on_each_pair's_order": {"agree": 3, "disagree": 0, "too_close_to_tell": 3}, "mean_difference": 0.135, "mean_absolute_difference_as_percent_of_the_mean_size": 385.7, "mean_absolute_difference_in_changes_between_members_as_percent_of_their_mean_size": 11.8}}}]}